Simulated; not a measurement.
{"formula": "InGaSeS", "space_group": "P-3m1", "property": "lattice thermal conductivity", "of": {"temperature_K": 300}, "method": {"name": "the phonons' Boltzmann equation with three-phonon, four-phonon and isotope scattering, and wave-like tunnelling between branches, on forces from r²SCAN+rVV10", "program": "The DFT code, phono3py 4.13 and FourPhonon 1.3, with our own scripts for the force constants", "known_error": "In our test of r²SCAN+rVV10 near 300 K on 14 crystals of layers or chains, and none of molecules, it was typically a factor of 1.4 from the measured value, and mostly too high."}, "notes": ["The conductivity is a mean over directions, for the perfect lattice as it is at 0 K, whether or not that survives to this temperature.", "The force constants were fitted to the forces in 108 randomly displaced supercells, with Born charges found by perturbation theory with r²SCAN.", "Across weak bonds the value is the least sure: in three layered crystals, other random supercells moved it by 11 to 24%, and the ratio of the best direction to the worst by up to 37%.", "The strongest bonds set the cubic forces' share, which says little of a loosely held atom.", "The carriers' medians are weighted by the heat that each mode carries, and that of the free path needn't be the product of the other two. These medians follow whichever modes still carry the heat, so more scattering can raise them.", "The carriers' speed along a direction is only its part that way, and the figures that name no direction are of the mean.", "Branches are counted from the lowest at each wavevector.", "The phonons' mesh has 1,445 wavevectors, and a listed mode's share of the heat is that of all its equivalent wavevectors together. The modes nearest Γ also stand for the longer waves that the mesh misses, so their shares, and those of the lowest frequencies, depend on the mesh.", "The grains' walls are taken to scatter every phonon. The values by axis within one grain include tunnelling.", "The crystal is taken as perfectly ordered, and any mixing of its elements on one kind of site, as in a solid solution, would usually lower the conductivity, and greatly if their masses differ widely.", "Wavevectors q are in the reciprocal axes of the conventional cell.", "The remaining notes are on the crystal's structure and ground state.", "The gap in r²SCAN+rVV10 is typically 20 to 30% too narrow, by our tests."], "structure": {"cell": {"a": 3.807, "c": 16.26}, "sites": [["In", "2d", "1/3", "2/3", 0.1681], ["Ga", "2d", "1/3", "2/3", 0.329], ["Se", "2d", "1/3", "2/3", 0.6008], ["S", "2d", "1/3", "2/3", 0.9059]], "relaxed_in": "r²SCAN+rVV10", "starting_structure": "a calculated one, made by putting other elements into a structure from the Materials Project or the Crystallography Open Database and relaxing it with the learned potential PET-OMat"}, "values": {"conductivity_W_per_m_K": 14, "conductivity_by_axis_W_per_m_K": {"a": 20, "b": 20, "c": 1.6}, "isotopically_pure_conductivity_W_per_m_K": 14, "conductivity_in_100_nm_grains_W_per_m_K": 7.0, "conductivity_by_axis_within_one_100_nm_grain_W_per_m_K": {"a": 10, "b": 10, "c": 0.69}, "frequency_below_which_heat_is_carried_in_100_nm_grains_cm-1": {"50%": 66, "90%": 105}, "percent_of_heat_by_the_lowest_three_branches_in_100_nm_grains": 28, "lattice_thermal_diffusivity_mm2_per_s": 9.1, "isochoric_heat_capacity_MJ_per_m3_K": 1.51, "heat_carriers": {"median_free_path_nm": 77, "median_speed_km_per_s": 1.9, "median_lifetime_ps": 36, "percent_of_heat_capacity_that_carries_half_the_heat": 3.2}, "heat_carriers_along_the_best_direction": {"median_speed_km_per_s": 1.6, "median_lifetime_ps": 35, "percent_of_heat_capacity_that_carries_half_the_heat": 2.1}, "heat_carriers_along_the_worst_direction": {"median_speed_km_per_s": 1.1, "median_lifetime_ps": 84, "percent_of_heat_capacity_that_carries_half_the_heat": 0.19}, "frequency_below_which_heat_is_carried_cm-1": {"50%": 54, "90%": 97}, "percent_of_heat_by_frequency_cm-1": {"0 to 20": 9, "20 to 40": 25, "40 to 60": 22, "60 to 80": 18, "80 to 100": 16, "100 to 120": 6, "over 120": 3}, "percent_of_heat_by_branch": {"1": 12, "2": 12, "3": 10, "4": 16, "5": 13, "6": 9, "7 to 24": 28}, "modes_that_carry_the_most_heat": [{"branch": 4, "at": "q = (1/17, 0, 0)", "equivalent_wavevectors": 6, "frequency_cm-1": 25, "speed_km_per_s": 4.1, "lifetime_ps": 190, "percent_of_heat": 4.1}, {"branch": 2, "at": "q = (1/17, 0, 0)", "equivalent_wavevectors": 6, "frequency_cm-1": 15, "speed_km_per_s": 2.4, "lifetime_ps": 310, "percent_of_heat": 2.2}, {"branch": 4, "at": "q = (0, 1/17, 1/5)", "equivalent_wavevectors": 6, "frequency_cm-1": 26, "speed_km_per_s": 3.9, "lifetime_ps": 120, "percent_of_heat": 1.9}, {"branch": 4, "at": "q = (1/17, 0, 1/5)", "equivalent_wavevectors": 6, "frequency_cm-1": 26, "speed_km_per_s": 4.0, "lifetime_ps": 110, "percent_of_heat": 1.9}, {"branch": 5, "at": "q = (1/17, 1/17, 1/5)", "equivalent_wavevectors": 12, "frequency_cm-1": 43, "speed_km_per_s": 3.6, "lifetime_ps": 61, "percent_of_heat": 1.3}, {"branch": 2, "at": "q = (1/17, 0, 1/5)", "equivalent_wavevectors": 6, "frequency_cm-1": 16, "speed_km_per_s": 2.3, "lifetime_ps": 190, "percent_of_heat": 1.1}, {"branch": 2, "at": "q = (1/17, 1/17, 1/5)", "equivalent_wavevectors": 12, "frequency_cm-1": 26, "speed_km_per_s": 2.5, "lifetime_ps": 92, "percent_of_heat": 1.0}, {"branch": 1, "at": "q = (1/17, 0, 0)", "equivalent_wavevectors": 6, "frequency_cm-1": 9, "speed_km_per_s": 1.8, "lifetime_ps": 160, "percent_of_heat": 0.9}], "heat_capacity_weighted_anharmonic_linewidth_percent_of_frequency": 0.57, "cubic_forces_at_classical_thermal_displacements_percent_of_harmonic": 18, "four_phonon_percent_of_heat_carrying_phonons_scattering": 13, "tunnelling_percent_of_conductivity": 0}, "ground_state": {"method": "r²SCAN+rVV10", "program": "dft", "energy_above_hull_meV_per_atom": 41, "magnetic_order": "none"}, "notes_on_the_results": {"notes": ["The conductivity would be 19% higher without four-phonon scattering, and 12% lower in the relaxation-time approximation.", "Our own correction for the longest sound waves, which phono3py's mesh samples poorly, gives 7% of the conductivity.", "By the fitted force constants, the lowest optical mode at Γ is 20 cm⁻¹, moving the atoms mostly perpendicular to c, with 38% of its kinetic energy on In, 27% on Se, 24% on Ga and 10% on S; and the lowest mode of the waves that double the cell, at A, is 12 cm⁻¹, moving the atoms mostly perpendicular to c, with 34% of its kinetic energy on In, 30% on Se and 27% on Ga. Under 40 cm⁻¹ the fit can be off by tens of cm⁻¹, and can hide a weak instability. A mode can be low because its atoms are heavy, so these shares needn't show which atom is held most loosely.", "A separate calculation of its harmonic spectrum, by frozen waves, found no imaginary mode at its own wavevectors."]}, "run_times": {"this_property": ["Drawing of randomly displaced supercells: 1 s on 4 vCPUs (AMD EPYC).", "r²SCAN+rVV10 single point, 88 runs: from 7 s (40 atoms, 5 k-points) to 23 s (40 atoms, 24 k-points) on 16 vCPUs (AMD EPYC), summing to 14 min.", "r²SCAN+rVV10 single point, 24 runs (24 atoms): from 14 s (9 k-points) to 17 s (10 k-points) on 4 vCPUs (AMD EPYC), summing to 6.3 min.", "r²SCAN DFPT permittivity and Born charges with their ground state (8 atoms, 144 k-points, 432-point k-mesh for the density and further k-points of its own for the field's response): 35 s on 16 vCPUs (Intel Xeon).", "phono3py and FourPhonon, phonon Boltzmann transport with three-phonon scattering and randomly sampled four-phonon processes, after a fit of force constants to given forces (8 atoms, 1,445 three-phonon q-points): 5.2 min on 16 vCPUs (AMD EPYC).", "Together these used 5.7 vCPU-hours."]}}